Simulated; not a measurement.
{"formula": "Ga2TeS2", "space_group": "I4_1md", "property": "point defect", "of": {"defect": "Te on Ga's site"}, "method": {"name": "HSE06 supercell at one k-point, with the atoms held where r²SCAN+rVV10 left them after a search in PBEsol, and corrected for its size", "program": "VASP 6.6.1, with our DFT code for the band gap and the permittivities, and pydefect 0.10.1 for the correction", "known_error": "This sort of defect wasn't checked systematically, but donors' levels deeper than 0.1 eV were 0.3 eV from measured ones on average, and anion vacancies' 0.5 eV; it binds localised holes less deeply than our study in r²SCAN, by up to 2 eV in the widest gaps."}, "notes": ["Charges from +3 to −3 were calculated, in a supercell of 50 atoms whose images lie 10.1 Å apart. There, at one mean-value k-point, away from Γ, VASP relaxed 31 defect structures with PBEsol, and then, with r²SCAN+rVV10, the best at each charge that the defect held. A relaxation stops, often at its first step in the second functional, once it is predicted to gain under 4 meV more in the first or 8 meV in the second, and that gain is counted. One that runs out of steps may have up to 50 meV left. The size correction (after Kumagai and Oba) uses a static permittivity of 7.4 to 9.1 by axis.", "Only the nearest neighbours are listed, so longer bonds may be left out.", "The remaining notes are on the crystal's structure and ground state.", "The gap in r²SCAN+rVV10 is typically 20 to 30% too narrow, by our tests.", "With spin–orbit coupling a gap in r²SCAN+rVV10 is usually too narrow, so it needn't be nearer the real one than the gap without."], "caution": "Some of these results are doubtful; see the notes after them.", "values": {"host_band_gap_eV": 3.02, "stable_charges": [3, 1, 0, -1, -3], "further_charges_may_be_stable": true, "transition_levels": [{"charges": "+3/+1", "above_valence_band_eV": 0.07, "below_conduction_band_eV": 2.94}, {"charges": "+1/0", "above_valence_band_eV": 0.95, "below_conduction_band_eV": 2.06}, {"charges": "0/-1", "above_valence_band_eV": 1.2, "below_conduction_band_eV": 1.82}, {"charges": "-1/-3", "above_valence_band_eV": 2.15, "below_conduction_band_eV": 0.87}]}, "structure": {"cell": {"a": 7.079, "c": 10.117}, "sites": [["Ga", "8b", 0, 0.2222, 0], ["Te", "4a", 0, 0, 0.5883], ["S", "8b", 0, 0.2579, 0.2248]], "relaxed_in": "r²SCAN+rVV10", "starting_structure": "a calculated one from the Materials Project"}, "ground_state": {"method": "r²SCAN+rVV10", "program": "our DFT code", "energy_above_hull_meV_per_atom": 0, "magnetic_order": "none"}, "notes_on_the_results": {"notes": ["VASP then ran HSE06 on eight of the defect's structures and on the perfect cell, with the atoms held. Those are the states that were stable in r²SCAN or might become so, and the hybrid hasn't tested any other charge. The valence-band top is the perfect cell's highest level, moved by r²SCAN's step from its k-point to the true top, and the gap of 3.0 eV is HSE06's by our DFT code. These values leave out spin–orbit coupling, which narrows the ground state's gap by 0.12 eV.", "As the Fermi level rises through the gap, the defect's charge goes from +3 to +1, then 0, then −1, then −3. (+3/+1) lies 0.07 eV above the valence-band top and 2.94 eV below the conduction-band bottom. It takes more than one electron at once, but there the charge +2 lies 0.08 eV higher, so near that a negative U isn't shown. (+1/0) lies 0.95 eV above the valence-band top and 2.06 eV below the conduction-band bottom. (0/−1) lies 1.20 eV above the valence-band top and 1.82 eV below the conduction-band bottom. (−1/−3) lies 2.15 eV above the valence-band top and 0.87 eV below the conduction-band bottom. It takes more than one electron at once, but there the charge −2 lies 0.09 eV higher, so near that a negative U isn't shown.", "Counting from the valence-band top, the study from r²SCAN+rVV10's energies, in the same gap, has (+1/0) unsettled at 0.79 eV; (0/−1) at 1.36 eV; (−1/−3) at 2.08 eV. That study's energy at a charge of 0 isn't plain r²SCAN's, whose self-interaction tends to spread a carrier. The trapped hole's energy is taken from its orbital, as calculated in the same structure without that carrier.", "At a charge of +3, it has 3 S at 2.40 to 2.47 Å, where Ga had 3 S at 2.29 to 2.34 Å and 1 Te at 2.56 Å (of which 1 Te is now 3.35 Å away), and 2 Te atoms have moved 0.7 to 0.8 Å off their sites, and two Te have formed a bond of 2.81 Å. At a charge of +1, it has 3 S at 2.56 to 3.07 Å and 2 Te at 2.85 to 3.36 Å, where Ga had 3 S at 2.29 to 2.34 Å and 1 Te at 2.56 Å, and lies 0.7 Å off the site, and 2 Te atoms have moved 0.7 to 0.8 Å off their sites. At a charge of 0, with one unpaired electron and 80% of the atoms' spin on one Te and one S, it has 3 S at 2.56 to 3.01 Å and 1 Te at 2.77 Å, where Ga had 3 S at 2.29 to 2.34 Å and 1 Te at 2.56 Å, and lies 0.8 Å off the site, and one Te atom has moved 0.8 Å away from the defect's site. At a charge of −1, it has 2 S at 2.56 to 2.97 Å, 1 Te at 2.71 Å and 1 Ga at 2.94 Å, where Ga had 3 S at 2.29 to 2.34 Å and 1 Te at 2.56 Å (of which 1 S is now 3.47 Å away), and lies 1.0 Å off the site, and one Te atom has moved 0.9 Å away from the defect's site. At a charge of −3, it has 1 Ga at 2.56 Å and 1 Te at 2.76 Å, where Ga had 3 S at 2.29 to 2.34 Å and 1 Te at 2.56 Å (of which 3 S are now 3.20 to 3.81 Å away), and lies 1.7 Å off the site, and one Te atom has moved 1.8 Å away from the defect's site.", "With self-interaction taken out, the study in r²SCAN traps a hole 1.36 eV from the valence-band top, at a charge of 0. Methods can differ by half an eV or more on such a carrier, even on one structure.", "That near the valence-band top, and at so high a charge, (+3/+1) may not lie in the gap at all, given the error of the correction for the cell's size.", "HSE06 often makes so wide a gap too narrow, by a few tenths of an eV or, in the widest, by over 2 eV, so levels may lie further from one edge or both than is given, and one just inside the true gap may be missed."]}, "run_times": {"this_property": ["Our DFT code, r²SCAN single point, 2 runs (10 atoms): 7 s (75 k-points) and 13 s (144 k-points) on 4 vCPUs.", "Our DFT code, r²SCAN single point with band energies, 3 runs (10 atoms, 75 k-points): from 12 s (bands at 4 k-points) to 16 s (bands at 43 k-points) on 4 vCPUs, summing to 42 s.", "Our DFT code, HSE06 single point with band energies (10 atoms, 75 k-points, bands at 2 k-points): 81 s on 16 vCPUs (AMD EPYC).", "Our DFT code, r²SCAN DFPT Γ-point phonons, permittivity and Born charges with their ground state (10 atoms, 75 k-points, further k-points of its own for the field's response): 33 s on 16 vCPUs (AMD EPYC).", "pydefect, finite-size charge corrections, 47 runs: 2 to 4 s each on 4 vCPUs, summing to 2.0 min.", "Its runs, timed or not, include those on the perfect crystal, and the semilocal search for the defect's structures."]}}